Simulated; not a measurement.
{"formula": "K2V3Br8", "space_group": "C2/m", "property": "relaxed structure and formation energy", "method": {"name": "r²SCAN+U+rVV10 (U = 1 eV on V)", "program": "dft", "known_error": "On oxides and halides with a U in our tests, it missed measured formation enthalpies by 0.03 eV per atom and volumes by 2% on average. Its competing phases and elements may have used any of our builds. Put on one zero, their energies agreed within 0.13 meV per atom in nine of ten, but about one magnetic run in fifty ended in another state."}, "notes": ["A learned potential took the relaxation's first steps, and DFT finished it. No distortion of lower symmetry was looked for, except any that an order of spins or orbitals brings, so the crystal may be unstable against one.", "The hull is built from a list of measured and predicted phases of these elements, in the same method. Most of those were relaxed by a learned potential and then loosely by DFT, which in a few left the potential's cell as it was.", "The energies of the metals with a U, and of O₂, F₂ and Cl₂, each have a shift that is fitted to measured formation enthalpies.", "A label such as V1 counts that element's sites, in the structure's order.", "The formation energy is relative to bcc K, V's fitted energy and solid Br₂.", "Our list of phases has no other structure of this formula, so none was compared.", "In our tests on five chlorides and bromides, the gap in r²SCAN with a U was up to 1.5 eV too narrow.", "r²SCAN+U+rVV10 can choose the wrong magnetic order, or give one to a crystal that really has none."], "caution": "Some of these results are doubtful; see the notes after them.", "structure": {"cell": {"a": 15.612, "b": 7.746, "c": 6.791, "beta": 107.12}, "sites": [["K", "4i", 0.2588, 0, 0.8293], ["V", "2a", 0, 0, 0], ["V", "4h", 0, 0.2543, 0.5], ["Br", "4i", 0.0987, 0, 0.3962], ["Br", "4i", 0.3941, 0, 0.5604], ["Br", "8j", 0.0972, 0.2398, 0.8922]], "relaxed_in": "r²SCAN+U+rVV10 (U = 1 eV on V)", "before_relaxation": {"source": "a calculated one from the Alexandria database", "space_group": "C2/m", "cell": {"a": 15.714, "b": 7.946, "c": 6.881, "beta": 107.21}, "sites": [["K", "4i", 0.2627, 0, 0.8309], ["V", "2a", 0, 0, 0], ["V", "4h", 0, 0.2529, 0.5], ["Br", "4i", 0.094, 0, 0.3949], ["Br", "4i", 0.3982, 0, 0.5554], ["Br", "8j", 0.0952, 0.2329, 0.8877]]}}, "values": {"formation_energy_eV_per_atom": -1.414, "energy_above_hull_meV_per_atom": 41, "band_gap_eV": 2.99, "gap_is_direct": true, "least_direct_gap_eV": 2.99, "density_g_per_cm3": 3.68, "volume_Å3_per_atom": 30.19, "magnetic_order": "ferrimagnetic", "kind_of_order_is_decided_in_this_method": false, "net_moment_μB_per_formula_unit": 3.0, "dimensions_of_bonding": 3, "is_polar": false, "nearest_neighbours_Å": {"V–Br": 2.63, "K–Br": 3.17}, "neighbours": {"K": "6 Br at 3.17 to 3.26 Å [KBr₆ trigonal prism]", "V1": "6 Br (4 at 2.63 and 2 at 2.68 Å) [VBr₆ octahedron, angles 86 to 94°]", "V2": "6 Br (2 at 2.63, 2 at 2.65 and 2 at 2.72 Å) [VBr₆ octahedron, angles 85 to 94°]", "Br1": "3 V (1 at 2.68 and 2 at 2.72 Å) and 1 K at 3.25 Å", "Br2": "2 V at 2.63 Å (93° apart) and 1 K at 3.17 Å", "Br3": "2 V at 2.63 and 2.65 Å (96° apart) and 2 K at 3.19 and 3.26 Å"}, "shortest_distances_of_other_pairs_Å": {"V–V": 3.81}, "lowest_mixture_of_other_formulas": [{"formula": "KVBr3", "space_group": "Pnma", "share_of_atoms": 0.769, "formation_energy_eV_per_atom": -1.528, "structure_is_by_analogy": true}, {"formula": "VBr2", "space_group": "P-3m1", "share_of_atoms": 0.231, "formation_energy_eV_per_atom": -1.209, "structure_is_from": "the Materials Project"}], "energy_above_that_mixture_meV_per_atom": 41}, "notes_on_the_results": {"notes": ["The lowest orders lie so close that the rougher and the final runs rank them differently, so the kind of order isn't decided.", "Through its 6 Br, each V shares edges with 4 V. That count leaves out K.", "In its magnetic order, a distortion shifts atoms by up to 0.01 Å, which is averaged out in the structure that is given.", "Occupations of the d shells' natural orbitals, out of 1 for each spin, with U = 1 eV on V: V1, majority 0.99 × 3, 0.18, 0.15 and minority 0.14, 0.12, 0.03 × 3; V2, majority 0.99 × 3, 0.16 × 2 and minority 0.13, 0.12, 0.03 × 3.", "The band gap is direct, at a point near k = (0.12, 0.54, 0.22). Both edges of the gap belong to the majority spin. The valence bands are as high at a point near k = (0.63, 0.5, −0.31), to within 0.01 eV. Here k is in the reciprocal axes of the conventional cell."]}, "run_times": {"relaxation_and_ground_state": ["The learned potential PET-OMat, first guess at the structure, which DFT may not use (13 atoms): 6 s on 4 vCPUs (Intel Xeon).", "r²SCAN+U+rVV10 single point, 7 runs (13 atoms): from 14 s (30 k-points, light settings) to 30 s (30 k-points, spin-polarised) on 4 vCPUs (Intel Xeon), summing to 2.3 min.", "r²SCAN+U+rVV10 single point, 15 runs (spin-polarised): from 9 s (26 atoms, 16 k-points, light settings) to 48 s (26 atoms, 64 k-points) on 16 vCPUs (Intel Xeon), summing to 5.2 min.", "r²SCAN+U+rVV10 relaxation, 2 runs (13 atoms, 30 k-points, spin-polarised): 8 s (4 steps) and 21 s (5 steps) on 16 vCPUs.", "r²SCAN+U+rVV10 single point with band energies, 3 runs (13 atoms, 128 k-points, spin-polarised): from 44 s (bands at 41 k-points) to 54 s (bands at 25 k-points) on 16 vCPUs (Intel Xeon), summing to 2.5 min.", "Together these used 2.4 vCPU-hours."]}}